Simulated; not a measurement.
{"formula": "Co5Ni2Ga", "space_group": "Amm2", "property": "relaxed structure and formation energy", "method": {"name": "r²SCAN", "program": "dft", "known_error": "On magnetic metals in our tests, it missed measured formation enthalpies by 0.08 eV per atom and volumes by 2% on average. Its competing phases and elements may have used any of our builds. Put on one zero, their energies agreed within 0.13 meV per atom in nine of ten, but about one magnetic run in fifty ended in another state."}, "notes": ["A learned potential took the relaxation's first steps, and DFT finished it. No distortion of lower symmetry was looked for, except any that an order of spins or orbitals brings, so the crystal may be unstable against one.", "The hull is built from a list of measured and predicted phases of these elements, in the same method. Most of those were relaxed by a learned potential and then loosely by DFT, which in a few left the potential's cell as it was.", "In our tests the cohesive energies of 22 transition metals missed by 0.4 eV per atom on average, and a compound carries its elements' errors in proportion.", "The states at the Fermi level are averaged over about 0.1 eV.", "A label such as Co1 counts that element's sites, in the structure's order.", "The formation energy is relative to ferromagnetic fcc Co (lower in r²SCAN than its usual form), ferromagnetic fcc Ni and α-Ga.", "Our list of phases has no other structure of this formula, so none was compared.", "r²SCAN puts the magnetic metals Cr, Fe and Co too low in energy beside many of their compounds, so one that has been made can seem unstable, most of all where that element is among its competing phases. In our tests, the formation energies of CoSb, Co₂P, Zr₂Co, HfCo₂, FeGe, FeSi and Cr₃Si lay about 0.1 to 0.2 eV per atom above measured ones, but those of Pt's alloys with Cr or Fe (CrPt₃, FePt, FePt₃ and Fe₃Pt) lay about as far below.", "r²SCAN can give a metal moments that are too large, or that the real one lacks, and can choose the wrong order."], "structure": {"cell": {"a": 4.059, "b": 4.92, "c": 8.793}, "sites": [["Co", "2a", 0, 0, 0], ["Co", "4d", 0, 0.2499, 0.2535], ["Co", "4e", 0.5, 0.2454, 0.9059], ["Ni", "2a", 0, 0, 0.4978], ["Ni", "2b", 0.5, 0, 0.1592], ["Ga", "2b", 0.5, 0, 0.652]], "relaxed_in": "r²SCAN", "before_relaxation": {"source": "a calculated one from the Open Quantum Materials Database", "space_group": "Amm2", "cell": {"a": 4.064, "b": 5.002, "c": 8.781}, "sites": [["Co", "2a", 0, 0, 0], ["Co", "4d", 0, 0.2497, 0.2559], ["Co", "4e", 0.5, 0.2463, 0.9125], ["Ni", "2a", 0, 0, 0.499], ["Ni", "2b", 0.5, 0, 0.1639], ["Ga", "2b", 0.5, 0, 0.6608]]}}, "values": {"formation_energy_eV_per_atom": -0.041, "energy_above_hull_meV_per_atom": 84, "cohesive_energy_eV_per_atom": 4.51, "band_gap_eV": 0.0, "states_at_fermi_level_per_eV_per_atom": 0.84, "unenhanced_sommerfeld_coefficient_mJ_per_K2_per_mol_of_atoms": 1.98, "density_g_per_cm3": 9.11, "volume_Å3_per_atom": 10.97, "magnetic_order": "ferromagnetic", "kind_of_order_is_decided_in_this_method": true, "net_moment_μB_per_formula_unit": 9.7, "dimensions_of_bonding": 3, "is_polar": true, "nearest_neighbours_Å": {"Co–Co": 2.41, "Ni–Ga": 2.44, "Co–Ni": 2.46}, "neighbours": {"Co1": "4 Ni (2 at 2.46 and 2 at 2.47 Å) and 8 Co (2 at 2.49, 4 at 2.50 and 2 at 2.55 Å) [anticuboctahedron]", "Co2": "6 Co at 2.43 to 2.55 Å, 4 Ni (1 at 2.48, 2 at 2.51 and 1 at 2.56 Å) and 2 Ga at 2.54 Å [anticuboctahedron]", "Co3": "6 Co at 2.41 to 2.51 Å, 2 Ga at 2.50 and 2.54 Å and 4 Ni (1 at 2.50, 2 at 2.52 and 1 at 2.53 Å) [anticuboctahedron]", "Ni1": "2 Ga at 2.44 Å and 10 Co at 2.46 to 2.56 Å [anticuboctahedron]", "Ni2": "2 Ga at 2.46 Å and 10 Co at 2.47 to 2.53 Å [anticuboctahedron]", "Ga": "4 Ni (2 at 2.44 and 2 at 2.46 Å) and 8 Co (2 at 2.50 and 6 at 2.54 Å) [anticuboctahedron]"}, "shortest_distances_of_other_pairs_Å": {"Ni–Ni": 3.49}, "lowest_mixture_of_other_formulas": [{"formula": "Co", "share_of_atoms": 0.625}, {"formula": "Ni2Ga", "space_group": "Pmma", "share_of_atoms": 0.375, "formation_energy_eV_per_atom": -0.333, "structure_is_by_analogy": true}], "energy_above_that_mixture_meV_per_atom": 84}, "run_times": {"relaxation_and_ground_state": ["The learned potential PET-OMat, first guess at the structure, which DFT may not use (8 atoms): 11 s on 4 vCPUs (AMD EPYC).", "r²SCAN single point, 9 runs (8 atoms): from 12 s (96 k-points, spin-polarised) to 55 s (504 k-points, spin-polarised, light settings) on 4 vCPUs, summing to 4.4 min.", "r²SCAN single point, 16 runs (spin-polarised): from 12 s (16 atoms, 252 k-points, light settings) to 59 s (16 atoms, 288 k-points, light settings) on 16 vCPUs (AMD EPYC), summing to 7.5 min.", "r²SCAN relaxation, 3 runs (spin-polarised, 6 steps): from 16 s to 35 s (both of those: 16 atoms, 210 k-points) on 16 vCPUs (AMD EPYC), summing to 72 s.", "r²SCAN single point with band energies (8 atoms, 960 k-points, bands at 393 k-points, spin-polarised): 43 s on 16 vCPUs (AMD EPYC).", "Together these used 2.8 vCPU-hours."]}}